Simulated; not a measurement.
{"formula": "Si2O3Cl2", "space_group": "R-3", "property": "relaxed structure and formation energy", "method": {"name": "r²SCAN+rVV10", "program": "dft", "known_error": "On crystals of molecules or chains in our tests, it missed measured formation enthalpies by 0.07 eV per atom and volumes by 3% on average. Its competing phases and elements may have used any of our builds. Put on one zero, their energies agreed within 0.13 meV per atom in nine of ten, but about one magnetic run in fifty ended in another state."}, "notes": ["A learned potential took the relaxation's first steps, and DFT finished it. No distortion of lower symmetry was looked for, except any that an order of spins or orbitals brings, so the crystal may be unstable against one.", "The hull is built from a list of measured and predicted phases of these elements, in the same method. Most of those were relaxed by a learned potential and then loosely by DFT, which in a few left the potential's cell as it was.", "The cohesive energy is relative to free atoms, and not to free molecules.", "A label such as Si1 counts that element's sites, in the structure's order.", "The formation energy is relative to diamond Si, O₂ molecules and Cl₂ molecules.", "Our list of phases has no other structure of this formula, so none was compared.", "In a crystal of molecules, the gap in r²SCAN+rVV10 was typically 35 to 45% narrower than by G₀W₀ in our tests."], "values": {"formation_energy_eV_per_atom": -2.465, "energy_above_hull_meV_per_atom": 34, "cohesive_energy_eV_per_atom": 5.44, "band_gap_eV": 6.27, "gap_is_direct": true, "least_direct_gap_eV": 6.27, "density_g_per_cm3": 2.16, "volume_Å3_per_atom": 19.25, "magnetic_order": "none", "dimensions_of_bonding": 0, "is_polar": false, "nearest_neighbours_Å": {"Si–O": 1.61, "Si–Cl": 2.01}, "neighbours": {"Si1": "3 O at 1.62 Å and 1 Cl at 2.01 Å [SiO₃Cl tetrahedron]", "Si2": "3 O at 1.61 Å and 1 Cl at 2.01 Å [SiO₃Cl tetrahedron]", "O1": "2 Si at 1.61 and 1.62 Å (148° apart)", "O2": "2 Si at 1.61 Å (148° apart)", "Cl1": "1 Si at 2.01 Å", "Cl2": "1 Si at 2.01 Å"}, "shortest_distances_of_other_pairs_Å": {"Si–Si": 3.09}, "lowest_mixture_of_other_formulas": [{"formula": "SiO2", "space_group": "P3_221", "share_of_atoms": 0.643, "formation_energy_eV_per_atom": -3.055, "structure_is_from": "the Materials Project"}, {"formula": "SiCl4", "space_group": "P2_1/c", "share_of_atoms": 0.357, "formation_energy_eV_per_atom": -1.5, "structure_is_from": "the Materials Project"}], "energy_above_that_mixture_meV_per_atom": 34}, "measured": ["Measured at 291 K: a = 12.353 Å and c = 12.931 Å (Törnroos et al., Acta Crystallographica C, 1995; COD 2003855). The relaxed volume is 5.4% smaller. In the measured cell, the relaxed fractional coordinates put every atom within 0.18 Å of its measured place.", "Measured: volume 20.34 Å³/atom (291 K, diffraction)."], "structure": {"cell": {"a": 12.051, "c": 12.856}, "sites": [["Si", "6c", 0, 0, 0.2093], ["Si", "18f", 0.0077, 0.2135, 0.0694], ["O", "18f", 0.0049, 0.1287, 0.1674], ["O", "18f", 0.0807, 0.5458, 0.6646], ["Cl", "6c", 0, 0, 0.3653], ["Cl", "18f", 0.0256, 0.3164, 0.4533]], "relaxed_in": "r²SCAN+rVV10", "before_relaxation": {"source": "a measured one from the Crystallography Open Database", "space_group": "R-3", "cell": {"a": 12.353, "c": 12.931}, "sites": [["Si", "6c", 0, 0, 0.2072], ["Si", "18f", 0.0129, 0.2096, 0.0686], ["O", "18f", 0.0096, 0.126, 0.1654], ["O", "18f", 0.0892, 0.5543, 0.6647], ["Cl", "6c", 0, 0, 0.3611], ["Cl", "18f", 0.0092, 0.3084, 0.4528]]}}, "notes_on_the_results": {"notes": ["Its volume ends 5% smaller than in the measured structure from which it began. The calculation leaves out thermal and zero-point expansion.", "Through its 3 O and 1 Cl, each Si shares corners with 3 Si (Si–O–Si 148°).", "The strongest bonds, judged by their lengths, form separate Si₈O₁₂Cl₈ groups, and the shortest contact between those is O–Cl at 3.32 Å.", "No moments survive from a start with parallel spins.", "The band gap is direct, at Γ."]}, "run_times": {"relaxation_and_ground_state": ["r²SCAN+rVV10 single point (28 atoms, 3×3×3 k-mesh, spin-polarised): 6 s on 16 vCPUs (AMD EPYC).", "r²SCAN+rVV10 relaxation, 2 runs (28 atoms): 12 s (3×3×3 k-mesh, 8 steps) and 12 s (81 k-points, 2 steps) on 16 vCPUs (AMD EPYC).", "r²SCAN+rVV10 single point with band energies, 2 runs (28 atoms, 3×3×3 k-mesh): 6 s (bands at 3 k-points) and 13 s (bands at 47 k-points) on 16 vCPUs (AMD EPYC).", "Together these used 13 vCPU-minutes."]}}